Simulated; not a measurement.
{"formula": "Ag6SiO4(SO4)", "space_group": "I4_1/amd", "property": "Bader charges", "method": {"name": "r²SCAN, with Bader's analysis of the density", "program": "our DFT code", "known_error": "In our tests on over 100 crystals, our DFT code's and VASP's mean charges of an element differed by 0.01 e in the median, and by about 0.3 e at most, in perchlorates, where our DFT code's match a calculation with all the electrons."}, "notes": ["A Bader charge is not an oxidation state: in a salt it's usually smaller, and in an alloy it also counts how the atoms share the space.", "Our own script averages the atoms' charges, and gives any maximum of the density on a bond between two like atoms of a non-metal or metalloid to those atoms.", "The remaining notes are on the crystal's structure and ground state.", "r²SCAN puts Cu's and Ag's filled d levels too high, so such a compound's gap is typically 0.8 to 1.5 eV too narrow, and can close."], "values": {"mean_charges_e": {"Ag": 0.64, "Si": 3.29, "S": 4.04, "O": -1.39}, "mean_basin_volumes_Å3": {"Ag": 17.8, "Si": 2.8, "S": 3.4, "O": 13.0}}, "structure": {"origin_choice": 2, "cell": {"a": 6.932, "c": 18.061}, "sites": [["Ag", "8e", 0, 0.25, 0.1094], ["Ag", "16f", 0.2068, 0, 0], ["Si", "4a", 0, 0.75, 0.125], ["S", "4b", 0, 0.25, 0.375], ["O", "16h", 0, 0.0543, 0.8237], ["O", "16h", 0, 0.0749, 0.4224]], "relaxed_in": "r²SCAN", "starting_structure": "a measured one from the Crystallography Open Database"}, "ground_state": {"method": "r²SCAN", "program": "our DFT code", "energy_above_hull_meV_per_atom": 0, "magnetic_order": "none"}, "run_times": {"this_property": ["Our DFT code, r²SCAN single point with Bader charges (32 atoms, 200 k-points): 23 s on 16 vCPUs (AMD EPYC)."]}}